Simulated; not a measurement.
{"formula": "Ga7AlSb8", "space_group": "F-43m", "property": "second-order optical susceptibility", "method": {"name": "r²SCAN perturbation theory to third order, for the electrons at low frequency with the ions held, on the structure from r²SCAN+rVV10", "program": "The DFT code, with our own scripts for the figures over directions", "known_error": "The error of these figures isn't known, since our tests against measurement counted no such run."}, "notes": ["The response has local fields but no excitons, and keeps r²SCAN's own gap, which is about 0.6 eV on its k-mesh, though a mesh can miss the band edges.", "A direction in square brackets is a lattice vector's.", "If spin–orbit coupling, which this response leaves out, makes the real gap narrower than r²SCAN's is without it, the electrons' response is probably larger, and if it closes or inverts the gap these values don't hold.", "The remaining notes are on the crystal's structure and ground state.", "Without spin–orbit coupling, a narrow gap in r²SCAN+rVV10 of a compound of Sb, Te, Hg or Tl can be too wide as well as too narrow.", "With spin–orbit coupling a gap in r²SCAN+rVV10 is usually too narrow, so it needn't be nearer the real one than the gap without."], "caution": "Some of these results are doubtful; see the notes after them.", "structure": {"cell": {"a": 12.222}, "sites": [["Ga", "4a", 0, 0, 0], ["Ga", "24g", 0.0002, 0.25, 0.25], ["Al", "4b", 0.5, 0.5, 0.5], ["Sb", "16e", 0.3746, 0.3746, 0.3746], ["Sb", "16e", 0.875, 0.875, 0.875]], "relaxed_in": "r²SCAN+rVV10", "starting_structure": "an ordered model of a disordered alloy, made by putting other elements into a structure from the Materials Project or the Crystallography Open Database and relaxing it with the learned potential PET-OMat"}, "values": {"powder_d_pm_per_V": null, "largest_d_with_pump_and_harmonic_polarised_alike_pm_per_V": null}, "ground_state": {"method": "r²SCAN+rVV10", "program": "dft", "energy_above_hull_meV_per_atom": 1, "magnetic_order": "none"}, "notes_on_the_results": {"notes": ["This run failed a check, so its figures are only in these notes, as calculated, and aren't given as values. In r²SCAN+rVV10 the least direct gap is only 0.58 eV, under our limit of 0.7 eV, below which a response of third order depends strongly on the gap, and may not be converged.", "d = χ⁽²⁾/2 in pm/V, with x, y and z along a, b and c: d₁₄ = −294, and symmetry gives the rest.", "Kurtz and Perry's root mean square over orientations, as for a powder, is 248 pm/V. With the pump and its harmonic polarised alike, d reaches 339 pm/V, along [111].", "The electrons' refractive index at low frequency is 3.799. Miller's ratio, the powder's d over the cube of the mean susceptibility of 13.4, is 0.102 pm/V. The run bounds its own numerical error at 1.36 pm/V in an entry of d."]}, "run_times": {"this_property": ["r²SCAN DFPT Raman tensors and χ⁽²⁾ with their ground state (16 atoms, 3×3×3 k-mesh, 5×5×5 k-mesh for the density and further k-points of its own for the field's response): 9.6 min on 16 vCPUs (AMD EPYC)."]}}